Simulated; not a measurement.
{"formula": "GeSi", "space_group": "Pmma", "property": "electric field gradients and quadrupole couplings", "method": {"name": "r²SCAN", "program": "dft", "known_error": "In our tests on 74 crystals, 83 quadrupole couplings of various elements lay typically 10% from the measured ones, and within 25% four times in five, though small ones can be far off."}, "notes": ["The gradients are for atoms at rest. Vzz is the tensor's principal value of largest size. A coupling is the size of eQVzz/h, for the isotope's tabulated quadrupole moment Q (Stone, IAEA, INDC(NDS)-0833, 2021)."], "caution": "Some of these results are doubtful; see the notes after them.", "values": {"sites": {"Ge": {"Vzz_1e21_V_per_m2": 1.7, "asymmetry": 0.93, "Vzz_axis": "along a", "isotope": "73Ge", "quadrupole_coupling_size_MHz": 8.06, "highest_NQR_line_MHz": 1.24}, "Si": {"Vzz_1e21_V_per_m2": -0.7, "asymmetry": 0.74}}}, "structure": {"cell": {"a": 3.922, "b": 3.927, "c": 5.549}, "sites": [["Ge", "2e", 0.25, 0, 0.1306], ["Si", "2f", 0.25, 0.5, 0.38]], "relaxed_in": "r²SCAN", "starting_structure": "a calculated one from the Alexandria database"}, "ground_state": {"method": "r²SCAN", "program": "dft", "energy_above_hull_meV_per_atom": 10, "magnetic_order": "none"}, "notes_on_the_results": {"notes": ["By Löwdin's projections, Ge's p orbital along the axis of Vzz holds 0.91 electrons, and the two across it 0.93 each on average. These counts move charge from anions to cations, so they compare only between sites with like neighbours, and to about 0.03 electron. In our tests an imbalance of under 0.2 electron followed the gradient poorly.", "Where the asymmetry is near 1, Vzz's sign and axis say little.", "The remaining notes are on the crystal's structure and ground state.", "At its size, the gap in r²SCAN is typically 20 to 40% too narrow, by our tests, and can be under half the real one."]}, "run_times": {"this_property": ["r²SCAN single point with electric field gradients (4 atoms, 420 k-points): 3 s on 4 vCPUs (AMD EPYC).", "r²SCAN single point (4 atoms, 420 k-points): 4 s on 4 vCPUs (AMD EPYC).", "Together these used 28 vCPU-seconds."]}}